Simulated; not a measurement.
{"formula": "Co4IrGa5", "space_group": "P4/mmm", "property": "Mössbauer parameters", "of": {"nucleus": "193Ir"}, "method": {"name": "r²SCAN", "program": "dft", "known_error": "These runs use the DFT code's usual PAW data, as the ground state did."}, "notes": ["The hyperfine field rests on the calculated magnetic order, leaves out its orbital and dipolar parts, which can be as large, and isn't given as a value. It has hardly been tested at this nucleus, and may be several times off.", "Spin–orbit coupling is left out, which can move the gradients at and beside Ir. In our tests it moved some heavy elements' by next to nothing, and Bi's in Bi₂Se₃ by over half.", "The gradients are those of the magnetic state, whose order, uneven filling of the orbitals or slight distortion can give a site a gradient or an asymmetry that the structure's symmetry forbids.", "The remaining notes are on the crystal's structure and ground state.", "r²SCAN puts the magnetic metals Cr, Fe and Co too low in energy beside many of their compounds, so one that has been made can seem unstable, most of all where that element is among its competing phases.", "r²SCAN can give a metal moments that are too large, or that the real one lacks, and can choose the wrong order."], "values": {"sites": {"Ir": {"isomer_shift_mm_per_s": -1.02, "quadrupole_splitting_mm_per_s": 0.58, "Vzz_1e21_V_per_m2": 3.77, "asymmetry": 0, "Vzz_axis": "along c", "contact_hyperfine_field_T": null}}}, "structure": {"cell": {"a": 2.922, "c": 14.192}, "sites": [["Co", "2g", 0, 0, 0.2071], ["Co", "2g", 0, 0, 0.4023], ["Ir", "1a", 0, 0, 0], ["Ga", "1d", 0.5, 0.5, 0.5], ["Ga", "2h", 0.5, 0.5, 0.1116], ["Ga", "2h", 0.5, 0.5, 0.3051]], "relaxed_in": "r²SCAN", "starting_structure": "a calculated one from the Alexandria database"}, "ground_state": {"method": "r²SCAN", "program": "dft", "energy_above_hull_meV_per_atom": 26, "magnetic_order": "antiferromagnetic"}, "notes_on_the_results": {"notes": ["The parameters are for atoms at rest. Velocities are for the γ ray of 73 keV. The splitting has the sign of eQVzz, for the ground level's tabulated quadrupole moment Q of +751 mb (Stone, IAEA, INDC(NDS)-0833, 2021).", "At Ir, a coarser mesh of k-points changes the quadrupole splitting by 0.06 mm/s.", "At Ir the calculation gives a contact hyperfine field of zero.", "By Löwdin's projections in the DFT code, Ir's d orbitals hold 8.14 electrons, and dxy + dx²−y² − (dxz + dyz)/2 − dz² is −0.01, with z along the axis of Vzz. These counts move charge from anions to cations, so they compare only between sites with like neighbours, and to about 0.03 electron. A positive imbalance makes Vzz more positive, but uneven p orbitals, which aren't counted, often outweigh it.", "The isomer shift is against Ir metal, from the density at the nucleus by a straight line that is fitted to the measured shifts of 7 sites. So few sites make the known error itself unsure, and five of them are complex ions, which we calculated in salts of our own choice."]}, "run_times": {"this_property": ["r²SCAN single point with electric field gradients (10 atoms, 3,136 k-points, spin-polarised): 91 s on 16 vCPUs (Intel Xeon).", "r²SCAN single point with electric field gradients on a coarser k-mesh as a check (10 atoms, 1,452 k-points, spin-polarised): 2.6 min on 4 vCPUs (Intel Xeon).", "r²SCAN single point (10 atoms, 864 k-points, spin-polarised): 69 s on 16 vCPUs (AMD EPYC).", "Together these used 53 vCPU-minutes."]}}